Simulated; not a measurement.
{"formula": "Mg2AlTaN4", "space_group": "Pmn2_1", "property": "piezoelectric response", "method": {"name": "r²SCAN, from the Berry phases and stresses of strained cells, the Born charges and the vibrations at Γ, at 0 K", "program": "dft", "known_error": "In our tests of r²SCAN on three crystals like wurtzite, d₃₃ was 2 to 20% from the measured one, and a soft crystal's coefficients, or those whose electrons' and atoms' parts largely cancel, can be much further off."}, "notes": ["The coefficients are the independent ones of one domain, in Voigt's notation, with x along a and y in the plane of a and b. e is for a held strain, and d for a free crystal. Both change sign in the inverted crystal.", "The values leave out spin–orbit coupling.", "The remaining notes are on the crystal's structure and ground state.", "The gap in r²SCAN is typically 20 to 30% too narrow, by our tests."], "structure": {"cell": {"a": 6.572, "b": 5.822, "c": 5.156}, "sites": [["Mg", "4b", 0.2498, 0.1669, 0], ["Al", "2a", 0, 0.3327, 0.4915], ["Ta", "2a", 0, 0.6586, 0.9934], ["N", "2a", 0, 0.3492, 0.1252], ["N", "2a", 0, 0.6388, 0.6194], ["N", "4b", 0.2466, 0.1827, 0.589]], "relaxed_in": "r²SCAN", "starting_structure": "a calculated one from the Alexandria database"}, "values": {"largest_longitudinal_e_C_per_m2": 1.66, "largest_longitudinal_d_pC_per_N": 15.3, "largest_shear_d_pC_per_N": 16.9, "size_of_hydrostatic_d_pC_per_N": 4.1, "largest_longitudinal_g_mV_m_per_N": 122, "largest_thickness_coupling_k2_percent": 13.4, "largest_shear_thickness_coupling_k2_percent": 15.3, "largest_clamped_film_e31f_C_per_m2": 1.48, "largest_harvesting_figure_GPa": 20.1, "e_C_per_m2": {"e15": 0.21, "e24": 0.2, "e31": 0.52, "e32": 0.51, "e33": -1.66}, "d_pC_per_N": {"d15": 2.5, "d24": 2.4, "d31": 5.1, "d32": 6.1, "d33": -15.3}, "elastic_constants_GPa": {"C11": 286, "C12": 111, "C13": 105, "C22": 266, "C23": 109, "C33": 187, "C44": 85.2, "C55": 84.2, "C66": 61.0}}, "ground_state": {"method": "r²SCAN", "program": "dft", "energy_above_hull_meV_per_atom": 54, "magnetic_order": "none"}, "notes_on_the_results": {"notes": ["The longitudinal e is largest in size along c, at −1.66 C/m². Of that, +0.61 comes from the electrons with the atoms held, and −2.27 from the atoms' shifts.", "A plate's most nearly longitudinal thickness vibration has a coupling k² of up to 13.4%, with the plate's normal along c. Along it, the static permittivity with the cell held is 10.7, and the stiffness against stretching is 187 GPa. A shear thickness vibration's k² is up to 15.3%, with the normal along (x, y, z) = (0.00, 0.56, 0.83). Its motion is along (x, y, z) = (0.00, 0.76, −0.65), with an e of 0.95 C/m² in size and a stiffness at zero field of 58.3 GPa. The static permittivity along that normal is 9.7.", "In a film that its substrate holds in the plane, the transverse coefficient e₃₁,f, which is the charge on its faces for a stretch in the plane, is up to 1.48 C/m² in size, with the film's normal along c. With that normal, e₃₁,f is +1.48 C/m² for a stretch along (x, y, z) = (0.00, 1.00, 0.00), against +1.45 for one across that. Of the +1.48, −0.82 comes from the electrons with the atoms held, and +2.30 from the atoms' shifts. The harvesting figure e₃₁,f²/ε is up to 20.1 GPa, with the normal along c, where the film's relative permittivity is 12.3.", "In size, the largest longitudinal d is 15.3 pC/N, along c. The largest voltage coefficient g of a plate with electrodes on its faces, which is d over the free crystal's permittivity, both along its normal, is 122 mV m/N, along c. The largest shear coefficient of any cut is 16.9 pC/N in size, with the field along (x, y, z) = (0.00, 0.56, 0.83), and the shear in a plane that contains the field. The hydrostatic coefficient, which is the polarisation that an equal pressure on all sides gives, is 4.1 pC/N in size. For a field along the polar axis, in whichever sense gives the larger result, the least of the three principal strain coefficients is −6.1 pC/N."]}, "run_times": {"this_property": ["r²SCAN DFPT Γ-point phonons, permittivity and Born charges with their ground state (16 atoms, 48 k-points, further k-points of its own for the field's response): 31 s on 16 vCPUs (Intel Xeon).", "r²SCAN single point with Berry-phase polarisation, 7 runs (16 atoms, 100 k-points): 23 to 38 s each on 4 vCPUs (Intel Xeon), summing to 3.5 min.", "Together these used 22 vCPU-minutes."]}}